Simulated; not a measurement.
{"material": "amorphous Sn₇₈In₂₂ oxide", "family": "amorphous oxide semiconductors", "design": {"base": "Sn", "second": "In", "second_percent": 22, "third": null, "third_percent": 0, "fourth": null, "fourth_percent": 0}, "nominal_atomic_percent": {"In": 7.61, "O": 65.4, "Sn": 26.99}, "method": "One cell of this glass, which learned potentials quenched from the melt and DFT then relaxed. One cell's values scatter about the glass's. Springs kept the hot anions from pairing. So fast a quench leaves more disorder than a real glass has, and the composition may really crystallise or unmix. VASP then calculated the cells in r²SCAN+rVV10 at one k-point, without spin. A cell counts as relaxed if no force is over 0.15 eV/Å. A learned potential proposes how the ions follow a strain or a field, and directions in which it slides are pinned. That can leave one cell's modulus a fifth too high. The moduli are Voigt's averages, an upper bound. Neighbours are counted within 1.32 times the cation's usual distance to its three nearest anions, and their means are over the cations. The mean bond length averages each kind of bond's median. The formation energy is from the elements' crystals and molecules, whose runs had their own cutoff and k-meshes, with no correction. The electrons' responses are plain r²SCAN's. ε∞ is from our DFT code, by perturbation theory on a 3×3×3 mesh, with the cells as VASP had relaxed them. The ions' part of κ is VASP's, with Born charges from a finite field at one k-point. The spectrum is VASP's, of independent electrons on a 3×3×3 mesh, with the empty bands raised by HSE06's shift. Tauc's line is fitted where α is 30,000 to 200,000 per cm, and no gap is given where it ends well below the cells' lowest transitions. The index is at 633 nm, from our DFT code's ε∞, with that spectrum's dispersion.", "check_against_measurements": {"summary": "Against measurements on dense films and bulk glasses of oxides and oxynitrides, this method's mean error, and its root-mean-square error in a change, were: density 1% low and 5% (45 cases); Young's modulus 18% low and 21% (29 cases); index 1% high and 3% (34 cases); dielectric constant κ 3% low and 37% (76 cases); Tauc gap 13% low and 23% (31 cases, and 1 with no value). Over amorphous materials of all sorts, they were 1% high and 2% for 50 bond lengths, and 1% high and 13% for 53 coordination numbers. No formation energy or thermal conductivity was compared. Those cases had ε∞ from VASP's finite field at one k-point, so the index and κ with our DFT code's ε∞ haven't been compared with measurements.", "properties": {"density": {"bar": "met", "least_change_taken_as_resolved": "12%"}, "Young's modulus": {"bar": "missed, with an error in a change of 21% (23% among films), against a bar of 11% and 64% for predicting no change", "least_change_taken_as_resolved": "26%"}, "refractive index": {"bar": "missed, with an error in a change of 4.1% among films, against a bar of 3.5% and 19% for predicting no change", "least_change_taken_as_resolved": "7%"}, "dielectric constant κ": {"bar": "missed, with an error in a change of 37% (45% among films), against a bar of 15% and 90% for predicting no change", "least_change_taken_as_resolved": "57%"}, "mean bond length": {"bar": "missed, with an error in a change of 2.7% among films, against a bar of 2% and 22% for predicting no change", "least_change_taken_as_resolved": "4%"}, "mean coordination number": {"bar": "missed, with an error in a change of 13% (15% among films), against a bar of 10% and 69% for predicting no change", "least_change_taken_as_resolved": "17%"}}}, "atoms_in_the_cell": {"In": 8, "O": 66, "Sn": 27}, "density_g_per_cm3": 6.534, "youngs_modulus_gpa": 129.703, "mean_coordination": 5.714, "mean_bond_length_angstrom": 2.079, "formation_energy_ev_per_atom": -1.751, "static_dielectric_constant": 14.66, "refractive_index": 2.135, "bulk_modulus_gpa": 114.805, "shear_modulus_gpa": 49.44, "electronic_dielectric_constant": 4.31, "hse06_gap_between_levels_at_gamma_ev": 2.218, "failures": [], "structure_from_the_learned_potential": {"cubic_cell_side_angstrom": 10.98, "positions_angstrom": {"In": [[4.794, 7.798, 2.763], [2.114, 0.628, 10.334], [1.754, 9.478, 7.417], [1.316, 4.18, 4.079], [0.728, 6.681, 9.612], [6.499, 4.831, 6.889], [0.923, 3.429, 0.517], [1.425, 7.019, 2.107]], "O": [[2.171, 3.511, 2.19], [8.36, 4.849, 7.979], [5.356, 4.845, 10.288], [7.797, 3.041, 3.22], [10.15, 3.87, 4.275], [10.612, 2.532, 7.376], [5.054, 8.824, 6.616], [10.949, 9.487, 6.217], [6.351, 10.83, 8.786], [2.056, 5.479, 8.494], [5.647, 1.472, 2.993], [4.905, 1.362, 5.709], [9.345, 9.304, 1.69], [2.734, 2.824, 7.546], [9.742, 7.35, 9.344], [6.953, 6.955, 8.369], [1.593, 4.76, 6.088], [6.032, 3.853, 5.103], [6.162, 1.972, 10.808], [0.756, 2.169, 9.891], [2.124, 7.784, 6.206], [2.98, 10.786, 6.304], [3.437, 3.336, 4.401], [8.029, 2.406, 6.141], [3.439, 5.95, 2.677], [10.495, 2.25, 1.797], [0.742, 6.211, 3.869], [4.315, 6.257, 5.306], [6.783, 8.657, 3.214], [8.135, 8.807, 7.124], [1.047, 2.241, 5.118], [10.599, 6.636, 6.687], [7.694, 6.274, 5.82], [4.087, 9.471, 3.785], [9.724, 10.954, 10.447], [4.547, 5.06, 7.702], [3.524, 10.105, 10.056], [10.8, 4.57, 9.514], [10.916, 4.993, 1.39], [9.281, 8.328, 4.581], [8.658, 2.251, 9.251], [2.977, 3.742, 10.602], [6.127, 6.18, 3.265], [3.924, 1.504, 9.352], [3.003, 8.608, 1.572], [2.831, 0.834, 3.76], [5.594, 10.03, 0.944], [4.987, 3.798, 2.057], [8.998, 0.321, 7.469], [8.858, 6.229, 2.437], [2.082, 8.165, 9.051], [6.935, 10.889, 5.361], [2.455, 6.414, 0.15], [8.063, 0.608, 1.788], [9.571, 0.54, 4.524], [1.119, 8.786, 3.483], [1.089, 10.871, 1.292], [0.227, 7.611, 0.53], [1.02, 10.945, 8.625], [5.101, 8.075, 9.466], [3.535, 0.92, 1.056], [4.958, 6.976, 0.771], [8.132, 5.808, 10.755], [7.484, 8.216, 0.163], [8.374, 3.503, 0.712], [6.058, 2.952, 8.022]], "Sn": [[3.413, 8.197, 10.576], [3.0, 6.064, 6.754], [7.38, 9.696, 1.618], [3.906, 5.102, 0.802], [4.829, 10.329, 5.412], [4.274, 3.444, 8.982], [3.689, 2.206, 2.568], [6.331, 8.897, 8.059], [10.091, 0.308, 1.361], [7.826, 7.041, 3.972], [0.322, 7.76, 5.134], [9.283, 7.41, 0.52], [8.863, 6.859, 7.537], [9.016, 10.042, 5.76], [2.362, 10.158, 2.733], [6.658, 1.966, 4.708], [10.03, 2.223, 5.435], [10.326, 0.999, 8.893], [7.357, 1.461, 7.932], [9.417, 4.113, 2.392], [1.012, 3.886, 7.864], [2.865, 1.767, 5.787], [5.054, 0.358, 10.544], [8.82, 4.174, 9.801], [4.766, 4.886, 3.964], [6.935, 2.32, 1.559], [6.347, 6.649, 10.304]]}}, "structure_relaxed_by_dft": {"cubic_cell_side_angstrom": 10.96, "positions_angstrom": {"In": [[4.775, 7.77, 2.769], [2.104, 0.637, 10.312], [1.76, 9.462, 7.409], [1.316, 4.173, 4.067], [0.721, 6.673, 9.581], [6.491, 4.835, 6.885], [0.923, 3.445, 0.498], [1.404, 6.982, 2.097]], "O": [[2.166, 3.497, 2.177], [8.36, 4.835, 7.959], [5.357, 4.831, 10.268], [7.782, 3.036, 3.225], [10.121, 3.877, 4.273], [10.584, 2.528, 7.359], [5.054, 8.794, 6.601], [10.927, 9.475, 6.208], [6.341, 10.802, 8.772], [2.056, 5.461, 8.486], [5.626, 1.455, 2.996], [4.914, 1.357, 5.72], [9.321, 9.288, 1.703], [2.736, 2.814, 7.525], [9.718, 7.367, 9.318], [6.934, 6.925, 8.35], [1.601, 4.747, 6.075], [6.017, 3.842, 5.11], [6.145, 1.963, 10.786], [0.763, 2.197, 9.835], [2.124, 7.775, 6.189], [2.981, 10.76, 6.289], [3.438, 3.32, 4.388], [8.019, 2.399, 6.133], [3.426, 5.916, 2.678], [10.472, 2.272, 1.784], [0.733, 6.197, 3.87], [4.309, 6.255, 5.286], [6.76, 8.644, 3.217], [8.115, 8.787, 7.108], [1.045, 2.225, 5.105], [10.592, 6.61, 6.684], [7.687, 6.258, 5.801], [4.074, 9.445, 3.783], [9.719, 10.944, 10.448], [4.537, 5.057, 7.69], [3.504, 10.08, 10.029], [10.772, 4.576, 9.51], [10.912, 5.005, 1.407], [9.26, 8.307, 4.576], [8.64, 2.243, 9.239], [2.98, 3.722, 10.581], [6.124, 6.15, 3.245], [3.921, 1.491, 9.31], [2.983, 8.587, 1.57], [2.821, 0.825, 3.753], [5.568, 9.997, 0.937], [5.001, 3.776, 2.039], [8.979, 0.309, 7.46], [8.841, 6.222, 2.424], [2.09, 8.135, 9.021], [6.936, 10.855, 5.338], [2.45, 6.387, 0.143], [8.026, 0.62, 1.784], [9.56, 0.54, 4.497], [1.098, 8.769, 3.48], [1.081, 10.868, 1.305], [0.234, 7.619, 0.519], [1.016, 10.929, 8.606], [5.08, 8.049, 9.441], [3.53, 0.922, 1.038], [4.954, 6.957, 0.78], [8.124, 5.808, 10.742], [7.462, 8.225, 0.144], [8.346, 3.507, 0.716], [6.06, 2.957, 8.015]], "Sn": [[3.403, 8.18, 10.56], [2.998, 6.061, 6.745], [7.353, 9.685, 1.622], [3.905, 5.082, 0.8], [4.829, 10.305, 5.403], [4.274, 3.431, 8.961], [3.678, 2.193, 2.556], [6.324, 8.873, 8.052], [10.059, 0.32, 1.389], [7.809, 7.023, 3.958], [0.32, 7.744, 5.13], [9.266, 7.424, 0.505], [8.849, 6.847, 7.516], [8.996, 10.023, 5.744], [2.342, 10.129, 2.736], [6.65, 1.96, 4.7], [10.008, 2.224, 5.42], [10.302, 0.997, 8.876], [7.34, 1.456, 7.921], [9.396, 4.115, 2.389], [1.016, 3.865, 7.857], [2.872, 1.763, 5.772], [5.037, 0.35, 10.517], [8.8, 4.167, 9.785], [4.762, 4.868, 3.963], [6.897, 2.34, 1.562], [6.338, 6.634, 10.29]]}}, "run_times": ["melt and quench on the learned potential PET-MAD-S 1.6, 3 runs (101 to 104 atoms): 3,226 to 4,883 s each on 16 vCPUs (AMD EPYC, Intel Xeon).", "r²SCAN response to a field in our DFT code, 4 runs (101 to 104 atoms): 29 to 31 s each on one H100."]}